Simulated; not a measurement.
{"fragment": "H", "formula": "H", "covered_by": "CH2CHCH2*, 4 in the cell, or 3.4 a nm²", "face": "CoSi(100)", "about": "Part of a network of reactions for the thermal atomic layer deposition of CoSi on itself. The slab was cut from the crystal at rev-vdW-DF2's lattice (a = 4.419 Å), and is 7.5 Å thick, with its lowest 50% of atoms held and Co and Si outermost. In rev-vdW-DF2 it had the lowest surface energy, by only 1 to 3%, of 29 endings of 6 low-index faces that aren't polar, each in its smallest cell, at chemical potentials midway between those of the film's equilibria with its two neighbouring solids. In rev-vdW-DF2's tests of this slab with Cl, CO and an adatom, a finer k-mesh than the energies' moved an energy of adsorption by up to 0.008 eV (0.5%), a wider cell (where the site was the same) by 0.005 eV (0.3%), and more held layers by 0.01 eV (0.7%), where the percentages are of those energies' mean size. The clean slab has no moment in rev-vdW-DF2, but r²SCAN+rVV10 has a magnetic state that is 20 meV an atom lower, which isn't used.", "method": "Plane-wave PAW DFT in our DFT code. rev-vdW-DF2 made the structures and vibrations, from starts that learned potentials proposed, and r²SCAN+rVV10, optB88-vdW and RPBE are single points on those structures. optB88-vdW is close kin to rev-vdW-DF2, so their agreement shows little. RPBE has no dispersion, so it binds large fragments too weakly, to the slab and to each other. A star marks what is adsorbed. Energies are electronic, with no zero-point energy unless they say so. PET-MAD ran with D3 dispersion. The slab is Co48Si48, with its lowest 48 atoms held, in a cell of 1.17 nm² by 22.5 Å, with a dipole correction. Its k-mesh is 2×2 shifted for structures and 3×3 for energies, which are extrapolated from a Gaussian smearing of 0.2 eV. Each energy had a search for lower electronic states. rev-vdW-DF2's also tested for a magnet, and the other methods have spin only where it found one. In a bond or a structure the slab's atoms are marked (s) and the layer's (l), and z is from the slab's highest atom under the layer alone. Atoms count as bonded within 1.22 times the sum of their covalent radii plus 0.1 Å, and hollows of different stacking aren't told apart. Wavenumbers are with the slab held still, so by the reduced mass the stretch of a bond to one of its atoms is too low, by up to about half where that atom is much the lighter. The layer is held still too, so the stretch of a heavy atom's bond to one of its light atoms can be several times too low. The layer's copies are spectators, and whatever the equation names is added to them. Every structure has that same count, which stay whole on the slab but are arranged anew, and its energy is taken against the layer alone, as its own search arranged it, which needn't be the lowest way. What is added can squeeze the spectators into the rest of a small cell, which can cost more than on a wide face at this coverage. Only a metal atom that is added, bare or in a complex, may bond to spectators, and not if one of its ligands is their like. Any other bond to one counts as another species, and so as another step. Whether such a layer would form, or last at a process's temperature, isn't tested here.", "the_layer_alone_in_rev-vdW-DF2": {"copies_by_their_bonds": {"C to 1 Co (×2); C to 1 Si": 4}}, "known_errors": ["Against 9 binding energies of H, O and small molecules on Ru, Rh and Ir, derived from measurements, the mean absolute error was 0.33 eV (29% of the mean size) in rev-vdW-DF2, 0.49 (43%) in r²SCAN+rVV10, 0.33 (29%) in optB88-vdW and 0.29 (25%) in RPBE. In rev-vdW-DF2, all of them were too strong. RPBE's error is mostly that of NH₃ and two alkanes, which it binds too weakly or not at all. In rev-vdW-DF2, 7 differences between them of over 0.2 eV (0.61 on average) were 25% off, and 100% had the right sign. So rev-vdW-DF2 missed our pass mark (0.2 eV and 25%, with differences under 50% off and 85% right in sign). Trends between faces are barely tested. No measured case had a halogen, a precursor or a large ligand, or was on Mo or a compound.", "That check is of clean faces. Among spectators only two values were checked, water's binding among O on Ru and CO's barrier to burning among O on Rh (with 0.44 of a layer, against the measured 0.5), and the mean absolute error was 0.18 eV (20% of the mean size) in rev-vdW-DF2, 0.33 (37%) in r²SCAN+rVV10, 0.18 (21%) in optB88-vdW and 0.27 (30%) in RPBE. These are too few for a pass.", "A lower arrangement may exist. A fragment that is no step's reactant has seldom had such a start.", "Of 161 random states and tops on covered faces, a search twice as long from another seed found one lower by over 0.1 eV for 29 (18%), by 1.12 eV at most, and only a higher one for 25. It found one for 1 of the 2 that had none.", "In 14 random cases with no spin in the narrower cells, VASP's r²SCAN+rVV10 gave the saddles' heights over their two ends within 0.008 eV of this program's on average (1.0% of their mean size), and 0.04 eV at worst."], "search": "The learned potential PET-MAD relaxed 68 starts, and then 32 changes to the lowest. Some were set aside, as it bonded to a spectator (6 starts); a spectator broke up (2 starts). Another learned potential relaxed the lowest again. DFT relaxed 6 of the proposed structures.", "reaction": "0.5 H2(g) → H*", "its_energy_eV": {"covered": {"rev-vdW-DF2": -0.19, "r²SCAN+rVV10": -0.3, "optB88-vdW": -0.12, "RPBE": -0.01, "range": "0.29 eV, 187% of their mean size (0.18 eV without RPBE)", "signs": "too near zero to tell"}, "clean": {"rev-vdW-DF2": -0.22, "r²SCAN+rVV10": -0.29, "optB88-vdW": -0.19, "RPBE": -0.12}}, "rise_from_the_clean_face_eV": {"rev-vdW-DF2": 0.03, "r²SCAN+rVV10": -0.02, "optB88-vdW": 0.08, "RPBE": 0.1, "range": "0.12 eV, of values near zero (0.10 eV without RPBE)", "signs": "too near zero to tell"}, "in_rev-vdW-DF2": {"bonded": "H to 2 Co", "bonded_on_the_clean_face": "H to 1 Co and 1 Si", "bonds_to_the_slab_Å": {"H1–Co(s)": [1.62, 1.72]}, "bader_charge_e": -0.25, "work_function_eV": {"the_layer_alone": 4.07, "with_it": 4.05}, "wavenumbers_cm-1": "428 959 1350", "to_the_nearest_spectators_Å": ["H1–H(l) 2.55", "H1–C(l) 2.82", "H1–H(l) 4.63"], "structure_Å": "H1 0.00 0.00 0.23; Co(s) 0.84 -0.54 -1.04; Co(s) -1.61 0.10 -0.35; H(l) 1.16 1.37 2.05; C(l) -0.61 -2.26 1.81; H(l) -3.46 2.35 2.21"}, "run_times": ["a search for a fragment's layers with the learned potential PET-MAD (176 atoms): 5,891 s on 16 vCPUs (AMD EPYC).", "anneals by molecular dynamics, and relaxations with a learned potential, and not DFT (128 atoms): 136 s on one shared H100.", "relaxations with a learned potential, and not DFT, 2 runs (128 to 129 atoms): 2 s each on one shared H100.", "rev-vdW-DF2 relaxation of a slab in our DFT code, 11 runs (128 to 129 atoms): 76 to 301 s each on 16 vCPUs (AMD EPYC, Intel Xeon).", "rev-vdW-DF2 single point on a slab in our DFT code, with a search for lower electronic states, 5 runs (128 to 129 atoms): 35 to 935 s each on 16 vCPUs (AMD EPYC, Intel Xeon).", "a search for a fragment's poses with the learned potential PET-MAD (97 atoms): 80 s on 16 vCPUs (AMD EPYC).", "a search for a fragment's poses among spectators with the learned potential PET-MAD (129 atoms): 483 s on 16 vCPUs (Intel Xeon).", "r²SCAN+rVV10 single point on a slab in our DFT code, with a search for lower electronic states, 2 runs (128 to 129 atoms): 180 to 389 s each on 16 vCPUs (AMD EPYC, Intel Xeon).", "optB88-vdW single point on a slab in our DFT code, with a search for lower electronic states, 2 runs (128 to 129 atoms): 86 to 116 s each on 16 vCPUs (AMD EPYC, Intel Xeon).", "RPBE single point on a slab in our DFT code, with a search for lower electronic states, 2 runs (128 to 129 atoms): 41 to 47 s each on 16 vCPUs (AMD EPYC).", "rev-vdW-DF2 force constants of an adsorbate by finite differences in our DFT code (129 atoms): 151 s on 16 vCPUs (AMD EPYC)."]}